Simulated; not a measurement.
{"formula": "BaPtAgSb2", "space_group": "P4/nmm", "property": "orbital make-up of the electronic states", "method": {"name": "r²SCAN+rVV10, with Löwdin's projections of the states", "program": "our DFT code", "known_error": "In our tests on 61 crystals, our DFT code and VASP agreed within 0.05 eV on a centre and 1 point on a share nine times in ten, but another choice of orbitals often changes a share by 10 to 60% of itself, and typically moves a centre by 0.1 eV, or by 0.3 for an early metal's d and 0.7 for a metal's p."}, "notes": ["Our DFT code projects the states on free atoms' orbitals, made orthogonal by Löwdin's method, and our own script averages over energy, so counts and shares are approximate.", "A shell's centre is the mean energy of the middle 80% of its filled states, over all its element's atoms, and its marks are the means around their 10% and 90% points. Its count includes its share of the bonds, so a formally empty shell has one too.", "Energies are from the Fermi level, and states are counted down to −12 eV, or −17 for Ba 5p, Sb 5s and Sb 5p. A shell may have gaps between its marks, so its centre is a mean and needn't be a level. Weight in a distant band can pull a mark far out, and the centre too.", "Densities of states are of both spins, and are converged to about 5%, except beside narrow peaks and in dips. Those at the Fermi level are averaged over about 0.1 eV, so beside a steep edge they take in its tail.", "The rest of the states lies in shells that aren't named, such as most elements' outer s, or in no orbital, as between the atoms. Most metals' empty p shells aren't projected on, so their neighbours' counts and shares take in part of that weight.", "The empty d shell of Ba is projected on for the shares, and not for the counts.", "The d shell of Ba is wide enough to take in part of the neighbours' states, so its weight at the Fermi level can be too high.", "These states are calculated without spin–orbit coupling, which would split Ba 5p, Pt 5d and Sb 5p."], "structure": {"origin_choice": 2, "cell": {"a": 4.799, "c": 10.951}, "sites": [["Ba", "2c", 0.25, 0.25, 0.2528], ["Pt", "2c", 0.25, 0.25, 0.6127], ["Ag", "2a", 0.75, 0.25, 0], ["Sb", "2b", 0.75, 0.25, 0.5], ["Sb", "2c", 0.25, 0.25, 0.8568]], "relaxed_in": "r²SCAN+rVV10", "starting_structure": "a calculated one from the Open Quantum Materials Database"}, "values": {"filled_shells": {"Ba 5p": {"electrons_per_atom": 6.0, "centre_eV": -13.6, "lower_mark_eV": -13.8, "upper_mark_eV": -12.8}, "Pt 5d": {"electrons_per_atom": 9.1, "centre_eV": -3.68, "lower_mark_eV": -5.3, "upper_mark_eV": -1.8}, "Ag 4d": {"electrons_per_atom": 9.8, "centre_eV": -4.83, "lower_mark_eV": -5.4, "upper_mark_eV": -3.8}, "Sb 5s": {"electrons_per_atom": 1.7, "centre_eV": -9.51, "lower_mark_eV": -11.3, "upper_mark_eV": -3.6}, "Sb 5p": {"electrons_per_atom": 3.9, "centre_eV": -3.13, "lower_mark_eV": -6.2, "upper_mark_eV": -0.7}}, "states_at_the_fermi_level_per_eV_per_atom": 0.29, "mean_states_per_eV_per_atom_in_ranges_from_the_fermi_level": {"−1.5 to 0 eV": 0.48, "−0.3 to 0 eV": 0.32, "0 to 0.3 eV": 0.26, "0 to 1.5 eV": 0.24}, "shares_at_the_fermi_level_percent": {"Sb 5p": 53, "Pt 5d": 18, "Ba 5d": 14, "Ag 4d": 4, "Sb 5s": 4, "the rest": 8}, "states_at_the_fermi_level_per_eV_per_atom_of_its_element": {"Ba 5d": 0.2, "Pt 5d": 0.25, "Ag 4d": 0.062, "Sb 5s": 0.025, "Sb 5p": 0.38}}, "ground_state": {"method": "r²SCAN+rVV10", "program": "our DFT code", "energy_above_hull_meV_per_atom": 0, "magnetic_order": "none"}, "notes_on_the_results": {"notes": ["Within 1.5 eV of the Fermi level the density of states, per eV and atom and averaged over about 0.1 eV, is highest (0.62) at the lower end of that range. Within 1.5 eV of the Fermi level it is lowest (0.16) at +1.40 eV.", "The remaining notes are on the crystal's structure and ground state.", "The crystal's relaxation began in space group P2_1/m with 10 atoms in the primitive cell, and ended within 0.03 Å of the higher symmetry of space group P4/nmm."]}, "run_times": {"this_property": ["Our DFT code, r²SCAN+rVV10 single point with density of states, 2 runs (10 atoms, 256 k-points, 1,176-point k-mesh for the density of states): 50 to 52 s each on 16 vCPUs (AMD EPYC).", "Of these, the runs added for the analysis of the shells (methods run: r²SCAN+rVV10) used 14 vCPU-minutes.", "Of these, the runs added for the analysis of the Fermi level (methods run: r²SCAN+rVV10) used 13 vCPU-minutes.", "A calculation may also rest on runs that weren't added for it."]}}